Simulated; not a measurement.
{"formula": "CuSO4·H2O", "space_group": "P-1", "property": "orbital make-up of the electronic states", "method": {"name": "r²SCAN+U (U = 3 eV on Cu), with Löwdin's projections of the states", "program": "our DFT code", "known_error": "In our tests on eleven compounds of Cr to Ni, VASP's U, which acts on other orbitals than our DFT code's, gave the d states 1 to 9 points more of the valence edge, in one made the lowest empty state another band's, and moved the d states' centre up by up to 0.4 eV and the anion's p down by up to 0.6 in the five where those were compared, while another choice of orbitals often changes a share by 10 to 60% of itself."}, "notes": ["Our DFT code projects the states on free atoms' orbitals, made orthogonal by Löwdin's method, and our own script averages over energy, so counts and shares are approximate.", "A shell's centre is the mean energy of the middle 80% of its filled states, over all its element's atoms, and its marks are the means around their 10% and 90% points. Its count includes its share of the bonds, so a formally empty shell has one too.", "What a shell has below the lowest energy that is counted, as in the 2s bands of N, O and F, is left out, so its count can be short.", "Energies are from the valence-band top, and states are counted down to −12 eV. A shell may have gaps between its marks, so its centre is a mean and needn't be a level. Weight in a distant band can pull a mark far out, and the centre too.", "The U lowers the filled states of the shell that it acts on and raises the empty ones, so these figures depend on its size.", "The shares of the highest filled and the lowest empty state are means over any states that are degenerate with them. Those within 0.3 eV can differ, since a flatter band nearby can outweigh that state.", "The rest of the states lies in shells that aren't named, such as most elements' outer s, or in no orbital, as between the atoms. Most metals' empty p shells aren't projected on, so their neighbours' counts and shares take in part of that weight.", "The remaining notes are on the crystal's structure and ground state.", "In our tests on ten oxides and oxychlorides of divalent Cu, the gap in r²SCAN with a U missed measured ones by 0.4 eV on average, and was from 1.0 too narrow to 0.4 too wide.", "r²SCAN+U can choose the wrong magnetic order, or give one to a crystal that really has none."], "caution": "The crystal's structure or ground state is in some doubt; see the notes after the results.", "values": {"filled_shells": {"Cu 3d": {"electrons_per_atom": 9.2, "centre_eV": -3.13, "lower_mark_eV": -5.4, "upper_mark_eV": -1.2}, "H 1s": {"electrons_per_atom": 0.4, "centre_eV": -7.5, "lower_mark_eV": -8.7, "upper_mark_eV": -4.3}, "S 3p": {"electrons_per_atom": 1.2, "centre_eV": -6.26, "lower_mark_eV": -7.6, "upper_mark_eV": -3.0}, "O 2p": {"electrons_per_atom": 5.0, "centre_eV": -3.41, "lower_mark_eV": -7.6, "upper_mark_eV": -0.5}}, "shares_within_0.3_eV_of_the_valence_band_top_percent": {"O 2p": 82, "Cu 3d": 16, "the rest": 2}, "shares_within_0.3_eV_of_the_conduction_band_bottom_percent": {"Cu 3d": 73, "O 2p": 21, "S 3p": 1, "the rest": 5}, "shares_of_the_highest_filled_state_percent": {"O 2p": 72, "Cu 3d": 26, "the rest": 2}, "shares_of_the_lowest_empty_state_percent": {"Cu 3d": 73, "O 2p": 20, "S 3p": 1, "the rest": 6}}, "structure": {"cell": {"a": 5.031, "b": 5.168, "c": 7.593, "alpha": 108.06, "beta": 108.15, "gamma": 92.92}, "sites": [["Cu", "1a", 0, 0, 0], ["Cu", "1h", 0.5, 0.5, 0.5], ["H", "2i", 0.0313, 0.565, 0.6931], ["H", "2i", 0.1525, 0.5859, 0.2199], ["S", "2i", 0.3965, 0.0676, 0.7504], ["O", "2i", 0.1387, 0.4328, 0.2702], ["O", "2i", 0.2639, 0.1637, 0.9022], ["O", "2i", 0.2967, 0.1864, 0.5961], ["O", "2i", 0.2882, 0.8417, 0.1544], ["O", "2i", 0.3352, 0.7596, 0.671]], "relaxed_in": "r²SCAN+U (U = 3 eV on Cu)", "starting_structure": "a measured one from the Crystallography Open Database"}, "ground_state": {"method": "r²SCAN+U", "program": "our DFT code", "energy_above_hull_meV_per_atom": 0, "magnetic_order": "antiferromagnetic"}, "notes_on_the_results": {"notes": ["The remaining notes are on the crystal's structure and ground state.", "The electrons with a U may settle in several states, and this is the lowest that a search found in this cell."]}, "run_times": {"this_property": ["Our DFT code, r²SCAN+U single point with density of states (36 atoms, 72 k-points, 576-point k-mesh for the density of states, spin-polarised): 3.3 min on 16 vCPUs (AMD EPYC)."]}}